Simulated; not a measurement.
{"formula": "CuTaO3", "space_group": "R-3", "property": "spin–orbit splittings at the band edges", "method": {"name": "r²SCAN with spin–orbit coupling", "program": "dft", "known_error": "In our tests on 11 semiconductors with no atom heavier than tellurium, r²SCAN's split-off energies were typically 5% under the measured ones (in Carrier and Wei, arXiv:cond-mat/0403409), while its gaps are usually too narrow, and its spin splittings have had only one test against measurement (Sakano et al., arXiv:1205.3005)."}, "notes": ["The bands, and so the gap, were made self-consistent with spin–orbit coupling, with no atom moved.", "The crystal has an inversion, which with time reversal keeps every level twofold, so no band's spins are split.", "Coordinates of k are in the reciprocal axes of the conventional cell.", "The remaining notes are on the crystal's structure and ground state.", "r²SCAN binds monovalent Cu in oxides too weakly against divalent Cu and the metal, by about 0.1 eV for each Cu atom in our test against measurement. So it makes Cu₂O unstable against CuO and Cu, though the real one is stable.", "r²SCAN puts Cu's and Ag's filled d levels too high, so such a compound's gap is typically 0.8 to 1.5 eV too narrow, and can close."], "caution": "The crystal's structure or ground state is in some doubt; see the notes after the results.", "structure": {"cell": {"a": 5.281, "c": 14.358}, "sites": [["Cu", "6c", 0, 0, 0.12], ["Ta", "6c", 0, 0, 0.3475], ["O", "18f", 0.012, 0.3749, 0.9242]], "relaxed_in": "r²SCAN", "starting_structure": "a calculated one from the Open Quantum Materials Database"}, "values": {"r²SCAN_gap_without_the_coupling_eV": 1.67, "r²SCAN_gap_with_the_coupling_eV": 1.63, "valence_top_at": "near k = (0.15, 0.36, 0.5)", "conduction_bottom_at": "near k = (0.06, 0.42, 0.4)", "valence_spin_splitting_meV": 0, "valence_spin_splitting_coefficient_α_eV_Å": 0, "conduction_spin_splitting_meV": 0, "conduction_spin_splitting_coefficient_α_eV_Å": 0}, "measured": ["Measured on CuTaO3 (R-3c): band gap 2.23 eV (powder, diffuse reflectance)."], "ground_state": {"method": "r²SCAN", "program": "dft", "energy_above_hull_meV_per_atom": 146, "magnetic_order": "none"}, "notes_on_the_results": {"notes": ["Without the coupling, neither edge is a threefold level that lies clear of the other bands, so no split-off energy is given.", "The remaining notes are on the crystal's structure and ground state.", "Another structure of this formula, one from the Materials Project in space group C2/m, lies 104 meV per atom below the crystal."]}, "run_times": {"this_property": ["r²SCAN+SOC single point with band energies (10 atoms, 98 k-points, with a search for the band edges over many further k-points): 8 s on 16 vCPUs (AMD EPYC)."]}}